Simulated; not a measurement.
{"formula": "K4LaCe3S8", "space_group": "R-3m", "property": "refractive index and optical absorption", "method": {"name": "r²SCAN+rVV10 by independent particles, moved to HSE06's gap, without excitons, local fields, phonons or spin–orbit coupling", "program": "dft", "known_error": "We have no test on magnets, and in our tests on 54 other crystals with direct gaps over 1.2 eV, it missed the refractive index measured below the gap by 3% on average."}, "notes": ["Spin–orbit coupling, which is left out, splits a partly filled f shell, and may change the gap and this spectrum markedly.", "The onsets share the error of HSE06's gap. We have no test on such magnets, and in our tests on 44 magnetic insulators of 3d metals HSE06 missed the measured gap by 0.7 eV on average.", "The remaining notes are on the crystal's structure and ground state.", "r²SCAN leaves the 4f electron of trivalent Ce at the Fermi level, which can make an insulator a metal. A partly filled 4f shell has several states in r²SCAN, and a calculation can end in one that is up to 0.1 eV per atom above the lowest.", "r²SCAN+rVV10 can choose the wrong magnetic order, or give one to a crystal that really has none."], "caution": "Some of these results are doubtful; see the notes after them.", "values": {"refractive_index_at_long_wavelengths": 2.0, "electronic_permittivity": 4.01, "refractive_index_at_589_nm": 2.06, "refractive_index_at_589_nm_by_polarisation": {"across c": 2.1, "along c": 1.98}, "birefringence_at_long_wavelengths": 0.104, "birefringence_at_589_nm": 0.122, "abbe_number": 22, "onset_of_direct_absorption_at_1_per_μm_eV": 3.02, "onset_above_band_gap_eV": 0.03, "onset_of_direct_absorption_at_10_per_μm_eV": 5.41, "direct_absorption_at_589_nm_per_μm": 0, "efficiency_of_an_ideal_solar_cell_0.5_μm_thick_by_direct_absorption_percent": 3.8}, "structure": {"cell": {"a": 8.465, "c": 21.76}, "sites": [["K", "3a", 0, 0, 0], ["K", "9e", 0.5, 0, 0], ["La", "3b", 0, 0, 0.5], ["Ce", "9d", 0.5, 0, 0.5], ["S", "6c", 0, 0, 0.2366], ["S", "18h", 0.1654, 0.8346, 0.0964]], "relaxed_in": "r²SCAN+rVV10", "starting_structure": "a calculated one from the Alexandria database"}, "ground_state": {"method": "r²SCAN+rVV10", "program": "dft", "energy_above_hull_meV_per_atom": 0, "magnetic_order": "ferromagnetic", "kind_of_order_is_decided_in_this_method": false}, "notes_on_the_results": {"notes": ["Every transition is moved up by 2.15 eV, which makes the least direct gap 2.99 eV, as in HSE06. That is also its band gap. The calculated cell is nearly 4 copies of a smaller one, whose bands it folds together, so the least direct gap here may be an indirect gap of that smaller cell.", "The transition across r²SCAN+rVV10's least direct gap, at Γ in this cell's folded zone, is weak: its Kane energy 2|p|²/m is 0.05 eV, as a mean over polarisations (0.06 across c and 0.02 along c). Several states lie at each end, and the Kane energy is summed over those at one end. The first transition at that point whose mean Kane energy is 1 eV or more lies 2.35 eV higher.", "The polarisations' onsets lie close together: their spread, from where one reaches 1 per μm to where all do, is 0.03 eV.", "Up to 10 eV, the mean ε₂, smoothed by 0.1 eV, has peaks of 0.39 at 3.2 eV, 5.6 at 6.2 eV and 7.4 at 8.9 eV.", "Sunlight (AM1.5G) offers 1.9 mA/cm² above the band gap of 2.99 eV, of which a film 500 nm thick on a mirror, with no reflection at its front, absorbs 1.6. With only the radiative loss of a perfect absorber with that gap, a film's efficiency would be 3.8%. That is as uncertain as the absorption near the edge.", "The shift exceeds the gap that it corrects, so the strength of the absorption near the edge is uncertain. Where that absorption is strong, the index is uncertain too, even at long wavelengths. In a magnet one shift for all transitions is crude, and those within an ion's own shell, which colour many such crystals, are missing. r²SCAN+rVV10 misplaces the f levels of La and Ce, so the transitions from or to them are unreliable.", "The remaining notes are on the crystal's structure and ground state.", "The magnetic order is undecided, since the lowest states are too close to rank with confidence.", "Beside the open 4f shell of trivalent Ce, the gap in r²SCAN+rVV10 usually opens at the 4f levels, and one of this size was typically a third of HSE06's in our tests."]}, "run_times": {"this_property": ["HSE06 single point with band energies (16 atoms, 16 k-points, bands at 2 k-points, spin-polarised): 4.5 min on 16 vCPUs (Intel Xeon).", "r²SCAN+rVV10 single point with independent-particle optics, 2 runs (16 atoms, 108 k-points, spin-polarised): 1.7 min (1 k-point for the optics, 73 empty bands) and 16 min (128 empty bands, k·p interpolation between the k-points) on 16 vCPUs (Intel Xeon).", "Together these used 6.0 vCPU-hours."]}}